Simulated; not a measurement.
{"formula": "Mn2GeO4", "space_group": "Pnma", "property": "altermagnetism and spin splitting", "method": {"name": "r²SCAN+U (U = 1.7 eV on Mn)", "program": "dft", "known_error": "Its classing of a given order agreed with a second analysis for all 137 antiferromagnets in our tests, and r²SCAN overstated the largest splitting by 40% in the one metal that we set against photoemission (Yang et al., arXiv:2405.12575)."}, "notes": ["These values belong to the calculated collinear order, which may well not be the real one, and another order would have others.", "In the calculated order, spins are parallel out to 3.39 Å, and opposed in all of the Mn1–Mn2 pairs at 3.77 Å and in all at 3.84 Å. An element's sites are numbered as they come in the structure. The real crystal's pattern can be another.", "A mean splitting is over a k-mesh with points where symmetry allows no splitting, which in our tests made it typically 5% too low, and can hide most of a small one.", "The remaining notes are on the crystal's structure and ground state.", "In our tests on oxides of divalent Mn or Ni, the gap in r²SCAN with a U was mostly too narrow, by up to 1.8 eV.", "r²SCAN+U can choose the wrong magnetic order, or give one to a crystal that really has none."], "values": {"is_altermagnet": true, "largest_spin_moment_within_a_sphere_μB": 4.26, "wave_type": "d", "mean_splitting_in_the_top_1_eV_of_filled_states_eV": 0.02, "mean_splitting_in_the_bottom_1_eV_of_empty_states_eV": 0.009, "largest_splitting_in_those_filled_states_eV": 0.151, "is_clearly_below_other_sorts_of_order": null, "best_other_order_less_best_altermagnet_meV_per_magnetic_atom": 1.5}, "structure": {"cell": {"a": 10.704, "b": 6.311, "c": 5.067}, "sites": [["Mn", "4a", 0, 0, 0], ["Mn", "4c", 0.2201, 0.25, 0.489], ["Ge", "4c", 0.4031, 0.25, 0.9341], ["O", "4c", 0.0537, 0.25, 0.7198], ["O", "4c", 0.4064, 0.25, 0.2775], ["O", "8d", 0.1652, 0.5295, 0.2743]], "relaxed_in": "r²SCAN+U (U = 1.7 eV on Mn)", "starting_structure": "a calculated one from the Materials Project"}, "ground_state": {"method": "r²SCAN+U", "program": "dft", "energy_above_hull_meV_per_atom": 0, "magnetic_order": "antiferromagnetic"}, "notes_on_the_results": {"notes": ["It is an altermagnet, of d-wave type. No translation or inversion takes one spin's atoms to the other's, but a twofold screw rotation does. So the two spins' bands are split, with a sign that changes across two surfaces through Γ. Of the orders that were searched, the best that isn't an altermagnet lies 1.5 meV per Mn higher. An order that alternates from cell to cell is no altermagnet. For each of the 7 distinct ways to double the cell, the one that is most like this order was also run, with no atom moved from this order's own relaxed structure. The lowest of those, which alternates across the (100) planes, lies 3.2 meV per Mn higher. The energy that is given for the best other order counts the lowest of the doubled cells too.", "The splittings leave out spin–orbit coupling, and are between each band and the same band of the other spin at its k-point. The largest splitting found in the top 1 eV of the filled states is 0.15 eV, between −0.81 and −0.65 eV from the valence top, at a point near k = (0.17, 0.1, 0.3). Bands are paired in order of energy, which understates a splitting where they cross. Here k is in the reciprocal axes of the conventional cell."]}, "run_times": {"this_property": ["r²SCAN+U single point, 8 runs (spin-polarised): from 18 s (28 atoms, 64 k-points) to 68 s (56 atoms, 32 k-points) on 16 vCPUs (AMD EPYC), summing to 5.2 min."]}}